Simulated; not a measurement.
{"formula": "AlSb", "space_group": "F-43m", "property": "point defect", "of": {"defect": "Si on Al's site"}, "method": {"name": "HSE06 supercell at one k-point, with the atoms relaxed from where r²SCAN+rVV10 left them after a search in PBEsol, and corrected for its size, with r²SCAN+rVV10's changes of energy in a larger supercell of 128 atoms", "program": "VASP 6.6.1, with our DFT code for the band gap and the permittivities, and pydefect 0.10.1 for the correction", "known_error": "Twenty donors' levels were 0.13 eV from measured ones on average, but the eight deeper than 0.1 eV were 0.3 off and the worst 1.2; those tests had no larger supercell and no relaxation in the hybrid."}, "notes": ["Charges from +1 to −3 were calculated, in a supercell of 54 atoms whose images lie 13.1 Å apart. There, at one mean-value k-point, away from Γ, VASP relaxed 16 defect structures with PBEsol, and then, with r²SCAN+rVV10, the best at each charge that the defect held. A relaxation stops, often at its first step in the second functional, once it is predicted to gain under 4 meV more in the first or 8 meV in the second, and that gain is counted. One that runs out of steps may have up to 50 meV left. The size correction (after Kumagai and Oba) uses a static permittivity of 11.4.", "Only the nearest neighbours are listed, so longer bonds may be left out.", "The remaining notes are on the crystal's structure and ground state.", "The gap in r²SCAN+rVV10 is typically 20 to 30% too narrow, by our tests.", "With spin–orbit coupling a gap in r²SCAN+rVV10 is usually too narrow, so it needn't be nearer the real one than the gap without."], "caution": "Some of these results are doubtful; see the notes after them.", "structure": {"cell": {"a": 6.158}, "sites": [["Al", "4a", 0, 0, 0], ["Sb", "4c", 0.25, 0.25, 0.25]], "relaxed_in": "r²SCAN+rVV10", "starting_structure": "a measured one from the Crystallography Open Database"}, "values": {"host_band_gap_eV": 1.76, "stable_charges": null, "transition_levels": [{"charges": "+1/0", "above_valence_band_eV": null, "below_conduction_band_eV": null}, {"charges": "0/-1", "above_valence_band_eV": null, "below_conduction_band_eV": null}]}, "ground_state": {"method": "r²SCAN+rVV10", "program": "our DFT code", "energy_above_hull_meV_per_atom": 0, "magnetic_order": "none"}, "notes_on_the_results": {"notes": ["VASP then relaxed the perfect cell and six of the defect's structures in HSE06, on the same lattice but without dispersion forces. The perfect cell's atoms hardly moved. The valence-band top is the perfect cell's highest level, moved by r²SCAN's step from its k-point to the true top, and the gap of 1.8 eV is HSE06's by our DFT code. These values leave out spin–orbit coupling, which narrows the ground state's gap by 0.21 eV.", "With r²SCAN+rVV10, VASP also relaxed the states that are stable or nearly so in a larger supercell, of 128 atoms whose images lie 17.4 Å apart, and corrected them likewise. That changed their energies by −0.02 eV at +1, +0.05 eV at 0 and +0.01 eV at −1. HSE06 wasn't run in that cell, and its energies at those charges are given the same changes.", "As the Fermi level rises through the gap, the defect's charge seems to go from +1 to 0, then −1. (+1/0) isn't settled: at a charge of 0, the study in r²SCAN, with self-interaction taken out, traps its electron, and the hybrid binds it less than that study does, and by under 0.6 eV if at all, starting from a structure from that study. Whatever that state's energy, the charges +1 and −1 cross 1.58 eV above the valence-band top and 0.19 eV below the conduction-band bottom, so the donor level is at least that deep. (0/−1) isn't settled: at a charge of 0, the study in r²SCAN, with self-interaction taken out, traps its electron, and the hybrid binds it less than that study does, and by under 0.6 eV if at all, starting from a structure from that study. The charge of −1 may not be stable at all, since the state at a charge of 0 may lie lower.", "Counting from the valence-band top, the study from r²SCAN+rVV10's energies, in the same gap, has (+1/0) at 1.31 eV; (0/−1) unsettled at 1.59 eV. That study's energy at a charge of 0 isn't plain r²SCAN's, whose self-interaction tends to spread a carrier. The trapped electron's energy is taken from its orbital, as calculated in the same structure without that carrier. Not all of that study's levels are settled.", "At a charge of +1, it has 4 Sb at 2.63 Å, where Al had 4 Sb at 2.67 Å. At a charge of −1, it has 3 Sb at 2.64 Å and 3 Al at 3.14 to 3.20 Å, where Al had 4 Sb at 2.67 Å, and lies 1.7 Å off the site.", "The defect's own relaxation in HSE06 gained 0.00 eV at +1, 0.01 eV at −1, 0.02 eV at −2 and 0.01 eV at −3. With self-interaction taken out, the study in r²SCAN traps an electron 0.45 eV from the conduction-band bottom, at a charge of 0. Methods can differ by half an eV or more on such a carrier, even on one structure.", "These further numbers aren't settled. A state at a charge of 0 isn't counted, since a carrier is bound less than in r²SCAN with its self-interaction taken out. If it is counted, then by HSE06's own states, at +1, 0, −1, −2 and −3, (+1/0) lies 0.26 eV below the conduction-band bottom, and (0/−1) lies 0.12 eV below the conduction-band bottom."]}, "run_times": {"this_property": ["Our DFT code, r²SCAN single point, 2 runs (2 atoms): 2 s (6×6×6 k-mesh) and 2 s (9×9×9 k-mesh) on 4 vCPUs (AMD EPYC).", "Our DFT code, r²SCAN single point with band energies, 3 runs (2 atoms): from 2 s (6×6×6 k-mesh, bands at 46 k-points) to 3 s (6×6×6 k-mesh, bands at 19 k-points) on 4 vCPUs (AMD EPYC), summing to 7 s.", "Our DFT code, HSE06 single point with band energies (2 atoms, 6×6×6 k-mesh, bands at 3 k-points): 6 s on 16 vCPUs (AMD EPYC).", "Our DFT code, r²SCAN DFPT Γ-point phonons, permittivity and Born charges with their ground state (2 atoms, 6×6×6 k-mesh, 11×11×11 k-mesh for the density and further k-points of its own for the field's response): 11 s on 4 vCPUs (AMD EPYC).", "pydefect, finite-size charge corrections, 29 runs: 1 to 3 s each on 4 vCPUs, summing to 63 s.", "Its runs, timed or not, include those on the perfect crystal, and the semilocal search for the defect's structures."]}}